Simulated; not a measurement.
{"formula": "SrVO3", "space_group": "P-1", "property": "lattice thermal conductivity", "of": {"temperature_K": 600}, "method": {"name": "the phonons' Boltzmann equation with three-phonon, four-phonon and isotope scattering but none by spins, and wave-like tunnelling between branches, on forces from r²SCAN+U", "program": "The DFT code, phono3py 4.13 and FourPhonon 1.3, with our own scripts for the force constants", "known_error": "In our test of r²SCAN near 300 K on 7 crystals with such strongly damped phonons, it was typically a factor of 1.4 from the measured value, and mostly too low. None of those was a metal or a magnet, or held hydrogen."}, "notes": ["The crystal is taken as perfectly ordered, and any mixing of its elements on one kind of site, as in a solid solution, would usually lower the conductivity, and greatly if their masses differ widely.", "The conductivity is a mean over directions, for the perfect lattice as it is at 0 K, whether or not that survives to this temperature.", "The force constants were fitted to the forces in 70 randomly displaced supercells, with Born charges found by perturbation theory with PBEsol+U, on the crystal as relaxed in that, with a U of 2.4 eV on V.", "The forces are those of the antiferromagnetic state that was calculated, at 0 K. Heat that the spins carry is left out, and so is their scattering of phonons. That scattering would lower the lattice's part, above all where the spins are disordered. In our test at 300 K, MnF₂, MnO and MnTe, and NiO and Fe₂O₃ with a U, came out at 0.7 to 1.4 times their measured conductivities, but Cr₂O₃ at 3.4 times.", "The strongest bonds set the cubic forces' share, which says little of a loosely held atom.", "The carriers' medians are weighted by the heat that each mode carries, and that of the free path needn't be the product of the other two. These medians follow whichever modes still carry the heat, so more scattering can raise them.", "Branches are counted from the lowest at each wavevector.", "The phonons' mesh has 891 wavevectors, and a listed mode's share of the heat is that of all its equivalent wavevectors together. The modes nearest Γ also stand for the longer waves that the mesh misses, so their shares, and those of the lowest frequencies, depend on the mesh. The four-phonon rates are sampled at random, so the lifetime and share of a mode that is scattered mostly that way can be far off.", "Tunnelling between branches is in the conductivity, and is left out of the shares of the heat and of the medians.", "An element's sites are numbered in the order in which the structure lists them.", "The heat capacity and the diffusivity too are the vibrations' alone.", "Wavevectors q are in the reciprocal axes of the conventional cell.", "The remaining notes are on the crystal's structure and ground state.", "r²SCAN+U can choose the wrong magnetic order, or give one to a crystal that really has none.", "A U can give moments to a compound with one d electron that really has none, as it does the metal SrVO₃, and VO₂, whose ions really pair."], "caution": "Some of these results are doubtful; see the notes after them.", "values": {"conductivity_W_per_m_K": 1.6, "conductivity_by_axis_W_per_m_K": {"a": 1.9, "b": 1.3, "c": 1.3}, "principal_conductivities_W_per_m_K": [1.2, 1.5, 1.9], "isotopically_pure_conductivity_W_per_m_K": 1.6, "conductivity_in_100_nm_grains_W_per_m_K": 1.5, "conductivity_by_axis_within_one_100_nm_grain_W_per_m_K": {"a": 1.9, "b": 1.2, "c": 1.2}, "frequency_below_which_heat_is_carried_in_100_nm_grains_cm-1": {"50%": 81, "90%": 625}, "percent_of_heat_by_the_lowest_three_branches_in_100_nm_grains": 54, "lattice_thermal_diffusivity_mm2_per_s": 0.58, "isochoric_heat_capacity_MJ_per_m3_K": 2.66, "heat_carriers": {"median_free_path_nm": 2.6, "median_speed_km_per_s": 2.6, "median_lifetime_ps": 0.87, "percent_of_heat_capacity_that_carries_half_the_heat": 1.9}, "frequency_below_which_heat_is_carried_cm-1": {"50%": 73, "90%": 569}, "percent_of_heat_by_frequency_cm-1": {"0 to 100": 59, "100 to 200": 11, "200 to 300": 6, "300 to 400": 5, "400 to 500": 3, "500 to 600": 7, "600 to 700": 3, "700 to 800": 2, "over 800": 4}, "percent_of_heat_by_branch": {"1": 18, "2": 21, "3": 19, "4": 3, "5": 3, "6": 2, "7 to 30": 35}, "modes_that_carry_the_most_heat": [{"branch": 3, "at": "q = (0, 1/9, 0)", "equivalent_wavevectors": 2, "frequency_cm-1": 44, "speed_km_per_s": 5.9, "lifetime_ps": 6.4, "percent_of_heat": 2.6}, {"branch": 3, "at": "q = (0, 0, 1/9)", "equivalent_wavevectors": 2, "frequency_cm-1": 37, "speed_km_per_s": 5.4, "lifetime_ps": 6.5, "percent_of_heat": 2.1}, {"branch": 2, "at": "q = (1/11, 1/9, −1/9)", "equivalent_wavevectors": 2, "frequency_cm-1": 29, "speed_km_per_s": 3.5, "lifetime_ps": 14, "percent_of_heat": 1.8}, {"branch": 1, "at": "q = (0, 0, 1/9)", "equivalent_wavevectors": 2, "frequency_cm-1": 16, "speed_km_per_s": 2.4, "lifetime_ps": 24, "percent_of_heat": 1.5}, {"branch": 3, "at": "q = (1/11, 0, −1/9)", "equivalent_wavevectors": 2, "frequency_cm-1": 46, "speed_km_per_s": 5.3, "lifetime_ps": 5.0, "percent_of_heat": 1.4}, {"branch": 2, "at": "q = (0, 1/9, −1/9)", "equivalent_wavevectors": 2, "frequency_cm-1": 25, "speed_km_per_s": 4.4, "lifetime_ps": 6.0, "percent_of_heat": 1.3}, {"branch": 3, "at": "q = (1/11, 0, 0)", "equivalent_wavevectors": 2, "frequency_cm-1": 34, "speed_km_per_s": 5.5, "lifetime_ps": 4.8, "percent_of_heat": 1.3}, {"branch": 1, "at": "q = (0, 1/9, 0)", "equivalent_wavevectors": 2, "frequency_cm-1": 16, "speed_km_per_s": 2.2, "lifetime_ps": 19, "percent_of_heat": 1.1}], "heat_capacity_weighted_anharmonic_linewidth_percent_of_frequency": 7.8, "cubic_forces_at_classical_thermal_displacements_percent_of_harmonic": 22, "four_phonon_percent_of_heat_carrying_phonons_scattering": 24, "tunnelling_percent_of_conductivity": 30}, "structure": {"cell": {"a": 5.158, "b": 5.398, "c": 5.732, "alpha": 112.85, "beta": 99.1, "gamma": 91.74}, "sites": [["Sr", "2i", 0.2283, 0.331, 0.1823], ["V", "2i", 0.2568, 0.9654, 0.5841], ["O", "2i", 0.0071, 0.7716, 0.2935], ["O", "2i", 0.2575, 0.8563, 0.8266], ["O", "2i", 0.4653, 0.2469, 0.5717]], "relaxed_in": "r²SCAN+U (U = 1 eV on V)", "starting_structure": "a calculated one from the Alexandria database"}, "ground_state": {"method": "r²SCAN+U", "program": "dft", "energy_above_hull_meV_per_atom": 80, "magnetic_order": "antiferromagnetic"}, "notes_on_the_results": {"notes": ["The direction of the lowest principal value lies 31° from c.", "The conductivity would be 27% higher without four-phonon scattering, and unchanged in the relaxation-time approximation.", "Our own correction for the longest sound waves, which phono3py's mesh samples poorly, gives 7% of the conductivity.", "The grains' walls are taken to scatter every phonon. The conductivity in grains includes 0.47 W/(m K) of tunnelling, which was calculated again with the walls' scattering added to the modes' widths. The values by axis within one grain include tunnelling.", "Tunnelling isn't calculated again for the mean values without four-phonon scattering and with one isotope of each element, but is held at 0.47 W/(m K).", "By the fitted force constants, the lowest optical mode at Γ is 95 cm⁻¹, with 90% of its kinetic energy on Sr; and the lowest mode of the waves that double the cell, at q = (1/2, 0, 1/2), is 45 cm⁻¹, with 68% of its kinetic energy on Sr and 25% on O (13% on O2). A mode can be low because its atoms are heavy, so these shares needn't show which atom is held most loosely.", "At 600 K its phonons are strongly damped. Heat then also shifts their frequencies, which is left out, and can change the value by a third or more.", "A separate calculation of its harmonic spectrum, by frozen waves, found no imaginary mode at its own wavevectors.", "The remaining notes are on the crystal's structure and ground state.", "The crystal lies 80 meV per atom above another structure of this formula, one built by analogy with a form of CaVO₃, in space group Cmmm.", "Another structure of this formula, a measured one (COD 1512117) in space group Pm-3m, lies 68 meV per atom below the crystal.", "Against the structure on which the magnetic orders were first compared, the lowest one's relaxation strains the crystal by up to 1.4% and shifts atoms by up to 0.05 Å."]}, "run_times": {"this_property": ["Drawing of randomly displaced supercells: 2 s on 4 vCPUs (AMD EPYC).", "r²SCAN+U single point, 74 runs (spin-polarised): from 18 s (60 atoms, 2×2×2 k-mesh) to 3.8 min (100 atoms, 12 k-points) on 16 vCPUs, summing to 94 min.", "PBEsol+U single point, 4 runs (20 atoms, spin-polarised): from 5 s (18 k-points, light settings) to 12 s (40 k-points) on 4 vCPUs (AMD EPYC), summing to 31 s.", "PBEsol+U single point (20 atoms, 144 k-points, spin-polarised): 21 s on 16 vCPUs (Intel Xeon).", "PBEsol+U search for the lowest filling of the orbitals, 2 runs (20 atoms, 12 k-points, spin-polarised, light settings): 6 to 11 s each on 4 vCPUs (AMD EPYC).", "PBEsol+U relaxation (20 atoms, 40 k-points, spin-polarised, 7 steps): 10 s on 16 vCPUs (AMD EPYC).", "PBEsol+U single point with band energies, 3 runs (20 atoms, 144 k-points, spin-polarised): from 11 s (bands at 15 k-points) to 48 s (bands at 136 k-points) on 16 vCPUs, summing to 84 s.", "PBEsol+U DFPT permittivity and Born charges with their ground state (20 atoms, 75 k-points, further k-points of its own for the field's response, spin-polarised): 41 s on 16 vCPUs (AMD EPYC).", "phono3py and FourPhonon, phonon Boltzmann transport with three-phonon scattering and randomly sampled four-phonon processes, after a fit of force constants to given forces (10 atoms, 891 three-phonon q-points): 8.8 min on 16 vCPUs (Intel Xeon).", "Together these used 28 vCPU-hours."]}}